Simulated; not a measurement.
{"material": "amorphous SiO₂/largely crystalline HfO₂ with an oxide layer of 50% Dy and 50% Li", "family": "dipole layers between amorphous silica and largely crystalline hafnia", "design": {"dopant": "Li", "codopant": "Dy", "share": 50}, "added_cations_1e14_per_cm2": {"Dy": 3.63, "Li": 3.63}, "method": "Learned potentials made this structure. NEP89 quenched the two films, and PET-MAD relaxed them, and then, with every mass set to 25 u, melted the middle of the stack at 5000 K, held it at 3200 K for 4.5 ps, cooled it to 1400 K in 9 ps and then to 100 K, and relaxed it. r²SCAN in our DFT code at 500 eV (PAW, Γ point, dipole correction) then relaxed it for up to 12 steps, towards 0.12 eV/Å. Atoms tagged 0 stayed where the potentials put them, and those tagged 2 moved as one body. The undoped stacks' and crystalline oxides' values were calculated beforehand in our DFT code, with the same PAW files. A threshold shift is the vacuum step of a blank, which is the same stack with a layer of HfO₂, less this stack's. The learned potential is poor for open 4f shells, so it melted Y in place of Dy, and only the DFT relaxation tells the two apart. There Dy is trivalent, with its 4f electrons held in the core, so their levels are left out of the gap.", "check_against_measurements": "This method missed its check: for six elements, differences between mean shifts were 0.32 V off, where 0.25 was allowed and predicting no change gives 0.44. That supports a large change's direction, and not its size. The other quantities are unchecked. Measured with Dy alone, in other stacks: about −0.25 V from a 1 nm cap, of which an unknown share reached the interface (Van Elshocht et al., Journal of Vacuum Science and Technology B 27, 209, 2009). No measured shift was compared for Li.", "limits": "There is no silicon channel, gate metal or fixed charge, and the layer was put at the interface by hand. The potentials have no explicit long-range electrostatics. PET-MAD's energies favour large dipoles more than r²SCAN's do, so it probably exaggerates differences between layers. The slab's free faces can set its gap. The melt's height is fixed by an assumed volume for each oxide, which the added thickness mostly repeats.", "note": "This is one small glass. Its step scatters from glass to glass by 0.6 to 1.2 V, depending on the layer, so only the mean of many is a prediction. A state's shares are as our DFT code divides it among the atoms, and another division would give other shares.", "caution": "Some of these results are doubtful; see the notes after them.", "zero_of_the_shifts": "The blank only adds HfO₂ to HfO₂, which should shift nothing, yet its vacuum step lies 0.26 ± 0.05 V from that of the stack with no layer, for an unknown cause. So the zero of these shifts is unsure by about that much, and those from the blank were mostly more negative than the measured ones.", "threshold_shift_of_all_cells_V": {"mean": -0.614, "standard_error": 0.071, "cells": 128, "mean_from_the_stack_with_no_layer": -0.349}, "r2SCAN": {"vacuum_step_hafnia_less_silica_eV": -0.625, "slab_gap_eV": 4.196, "highest_filled_state_shares": {"Si": 0.02, "O": 0.94, "Hf": 0.01, "Li": 0.02, "Dy": 0.01}, "lowest_empty_state_shares": {"Si": 0.06, "O": 0.58, "Hf": 0.22, "Li": 0.06, "Dy": 0.09}, "threshold_shift_V": -1.288, "largest_force_left_eV_per_angstrom": 0.482, "dopants": {"Dy": {"effective_coordination_number": 5.65, "oxygen_bond_angstrom": 2.265, "share_of_its_oxygens_on_Si": 0.62, "share_of_its_oxygens_on_Hf": 0.43}, "Li": {"effective_coordination_number": 3.53, "oxygen_bond_angstrom": 2.018, "share_of_its_oxygens_on_Si": 0.53, "share_of_its_oxygens_on_Hf": 0.6}}, "Si_O_Si_bridges": 42, "oxygens_on_one_Si": 14, "O_O_bonds": 0}, "structure_from_the_learned_potentials": {"cell_angstrom": [10.5, 10.5, 28.0], "elements": "Si Si O O O O Si Si O Si Si Si O O Si O O O O O Si Si Si O Si Si O O Si Si O Si O O O O O Si Si O O O O O O O O O O O Si O Si O O O Si O O O Si O O O O O O O O Si Si O O O O O O O O Hf Hf O Hf Hf O O Hf O O Hf Hf O O O Hf O O O O O O O Hf O O Hf Hf Hf Hf O O Hf Hf O O O Hf Hf O O O O O O Hf O O Hf Hf O O O O Hf O O Hf O O O Hf O Hf O Li Dy O Li O Dy O O Li O O O Li Dy Dy O", "tags": "0101000101110111110101010110000011101111000110111011010110100001100110101222221122222221122112121212111111122221122122211121221212122111112211111111111111111111", "positions_angstrom": [[0.085, 1.847, 6.173], [1.419, 8.592, 9.389], [5.733, 1.923, 8.836], [2.887, 3.47, 12.148], [9.48, 2.924, 5.542], [9.494, 8.159, 6.113], [8.336, 3.964, 6.169], [1.628, 0.448, 11.451], [6.788, 7.422, 5.883], [5.302, 4.534, 14.898], [6.886, 1.8, 9.99], [3.629, 9.834, 13.65], [6.843, 3.628, 5.594], [2.69, 6.137, 12.211], [3.173, 4.835, 12.987], [8.154, 2.561, 15.152], [5.248, 6.058, 11.633], [1.433, 1.914, 10.746], [8.656, 5.58, 6.064], [0.796, 7.694, 13.448], [0.212, 9.227, 6.464], [10.147, 4.92, 10.617], [4.4, 2.756, 8.441], [7.618, 10.104, 13.153], [8.275, 7.118, 6.545], [8.589, 7.24, 9.691], [1.907, 10.0, 10.118], [4.267, 8.167, 5.102], [3.259, 9.254, 5.852], [3.869, 7.798, 8.22], [1.657, 8.867, 5.741], [5.261, 3.991, 5.855], [8.964, 8.514, 10.571], [9.801, 6.156, 9.623], [0.457, 4.563, 17.009], [4.216, 2.88, 5.23], [2.28, 9.918, 14.731], [5.717, 7.312, 10.791], [8.107, 4.134, 15.392], [3.469, 3.295, 9.657], [1.594, 2.156, 5.624], [10.28, 0.24, 5.977], [2.362, 7.375, 8.648], [7.219, 6.626, 10.403], [3.211, 8.568, 12.655], [8.092, 7.309, 8.165], [8.313, 1.576, 9.241], [5.099, 0.253, 13.062], [6.78, 3.062, 10.99], [3.715, 9.208, 7.422], [6.323, 10.105, 12.174], [4.845, 7.852, 9.531], [5.203, 6.975, 5.781], [5.736, 5.765, 18.734], [8.313, 3.641, 7.749], [1.149, 7.833, 10.877], [1.954, 7.579, 12.315], [0.012, 2.103, 7.775], [0.358, 0.049, 12.428], [4.516, 6.73, 7.221], [3.172, 1.799, 5.901], [5.078, 5.465, 5.155], [3.427, 1.845, 7.512], [1.263, 4.63, 10.556], [9.678, 3.538, 9.949], [3.462, 0.288, 5.345], [4.916, 3.97, 7.467], [6.032, 8.574, 11.758], [6.531, 0.463, 10.836], [9.313, 2.744, 8.643], [2.202, 3.327, 10.672], [0.502, 9.185, 8.083], [0.23, 7.715, 17.042], [4.351, 4.261, 21.086], [1.875, 2.505, 22.843], [4.684, 6.01, 22.897], [9.934, 2.503, 22.898], [1.875, 6.008, 22.844], [2.914, 9.489, 19.157], [9.56, 6.099, 17.583], [3.241, 9.507, 21.37], [7.124, 9.509, 22.842], [5.829, 7.756, 22.472], [0.577, 4.253, 22.473], [4.351, 0.758, 21.086], [1.823, 7.758, 20.885], [0.576, 7.754, 22.472], [6.896, 4.779, 14.463], [3.186, 4.253, 17.346], [0.58, 0.754, 22.473], [8.492, 9.506, 21.37], [7.987, 4.551, 16.989], [5.477, 7.726, 17.187], [9.604, 0.755, 21.085], [4.242, 2.447, 17.44], [7.074, 7.754, 20.885], [2.967, 0.952, 17.189], [1.875, 9.506, 22.843], [0.389, 9.501, 18.957], [7.125, 6.009, 22.845], [8.223, 0.54, 17.204], [2.82, 7.653, 17.109], [7.047, 4.195, 18.857], [5.182, 3.214, 15.771], [5.74, 2.642, 18.748], [1.601, 7.806, 18.77], [1.646, 4.188, 18.778], [3.24, 6.01, 21.37], [5.826, 0.756, 22.473], [4.683, 9.507, 22.897], [7.121, 2.506, 22.842], [4.146, 6.151, 17.524], [9.508, 9.43, 17.466], [9.934, 6.004, 22.895], [1.824, 4.257, 20.887], [2.329, 4.899, 14.366], [8.49, 2.504, 21.371], [8.491, 6.005, 21.37], [4.681, 2.51, 22.898], [8.241, 9.47, 19.197], [3.034, 2.505, 19.245], [0.442, 6.021, 19.022], [9.601, 4.252, 21.086], [8.212, 2.506, 19.226], [3.241, 2.509, 21.37], [7.073, 0.756, 20.886], [2.847, 0.57, 12.532], [5.826, 4.258, 22.474], [0.606, 0.412, 14.911], [7.071, 4.258, 20.887], [8.281, 5.951, 19.208], [1.824, 0.759, 20.885], [9.602, 7.756, 21.083], [6.8, 7.811, 18.732], [9.426, 9.824, 15.058], [4.748, 5.858, 15.568], [6.874, 0.734, 18.716], [9.298, 5.126, 11.963], [4.352, 7.759, 21.084], [9.934, 9.504, 22.897], [1.613, 0.764, 18.72], [2.969, 6.081, 19.235], [0.681, 4.202, 15.099], [5.745, 9.569, 18.903], [5.366, 7.609, 15.233], [7.051, 4.865, 11.983], [0.556, 2.5, 18.738], [9.476, 2.095, 17.853], [8.231, 7.725, 17.271], [7.267, 0.602, 15.215], [0.651, 2.354, 14.672], [9.385, 5.025, 14.923], [4.164, 1.901, 12.447], [0.431, 0.421, 16.911], [4.701, 4.381, 13.405], [4.611, 9.24, 14.897], [1.591, 7.956, 15.401], [9.53, 8.887, 12.609], [4.216, 9.558, 17.158], [5.663, 0.826, 16.921]]}, "structure_after_r2SCAN": {"cell_angstrom": [10.5, 10.5, 28.0], "elements": "Si Si O O O O Si Si O Si Si Si O O Si O O O O O Si Si Si O Si Si O O Si Si O Si O O O O O Si Si O O O O O O O O O O O Si O Si O O O Si O O O Si O O O O O O O O Si Si O O O O O O O O Hf Hf O Hf Hf O O Hf O O Hf Hf O O O Hf O O O O O O O Hf O O Hf Hf Hf Hf O O Hf Hf O O O Hf Hf O O O O O O Hf O O Hf Hf O O O O Hf O O Hf O O O Hf O Hf O Li Dy O Li O Dy O O Li O O O Li Dy Dy O", "tags": "0101000101110111110101010110000011101111000110111011010110100001100110101222221122222221122112121212111111122221122122211121221212122111112211111111111111111111", "positions_angstrom": [[0.085, 1.847, 6.173], [1.466, 8.645, 9.314], [5.733, 1.923, 8.836], [3.076, 3.706, 12.089], [9.48, 2.924, 5.542], [9.494, 8.159, 6.113], [8.336, 3.964, 6.169], [1.929, 0.48, 11.267], [6.788, 7.422, 5.883], [6.096, 4.155, 14.414], [6.925, 1.522, 9.879], [3.955, 9.736, 13.304], [6.843, 3.628, 5.594], [2.845, 6.148, 11.644], [3.916, 5.135, 12.496], [9.181, 2.331, 14.626], [5.252, 5.867, 11.609], [1.623, 1.975, 10.688], [8.656, 5.58, 6.064], [1.158, 7.57, 13.294], [0.212, 9.227, 6.464], [10.203, 4.912, 10.512], [4.4, 2.756, 8.441], [7.919, 9.96, 12.86], [8.275, 7.118, 6.545], [8.58, 7.117, 9.669], [2.109, 10.034, 9.924], [4.267, 8.167, 5.102], [3.259, 9.254, 5.852], [3.869, 7.798, 8.22], [1.657, 8.867, 5.741], [5.261, 3.991, 5.855], [8.902, 8.323, 10.624], [9.816, 6.072, 9.45], [1.312, 4.548, 16.449], [4.216, 2.88, 5.23], [2.649, 9.925, 14.37], [5.746, 7.172, 10.738], [9.029, 3.911, 14.814], [3.591, 3.414, 9.646], [1.594, 2.156, 5.624], [10.28, 0.24, 5.977], [2.362, 7.375, 8.648], [7.16, 6.4, 10.265], [3.417, 8.569, 12.237], [8.092, 7.309, 8.165], [8.347, 1.488, 9.097], [5.422, 0.15, 12.818], [6.853, 2.581, 11.091], [3.715, 9.208, 7.422], [6.584, 9.883, 11.954], [4.845, 7.77, 9.544], [5.203, 6.975, 5.781], [6.471, 5.583, 18.177], [8.313, 3.641, 7.749], [1.093, 7.971, 10.794], [2.168, 7.546, 12.043], [0.012, 2.103, 7.775], [0.705, 0.067, 12.296], [4.516, 6.73, 7.221], [3.172, 1.799, 5.901], [5.078, 5.465, 5.155], [3.427, 1.845, 7.512], [1.273, 4.572, 10.367], [9.53, 3.504, 10.025], [3.462, 0.288, 5.345], [4.916, 3.97, 7.467], [6.178, 8.31, 11.776], [6.684, 0.03, 10.476], [9.313, 2.744, 8.643], [2.342, 3.409, 10.673], [0.502, 9.185, 8.083], [0.915, 7.598, 16.512], [5.076, 4.081, 20.523], [2.6, 2.326, 22.281], [5.409, 5.831, 22.335], [10.658, 2.324, 22.336], [2.6, 5.828, 22.282], [3.605, 9.313, 18.624], [10.292, 5.955, 17.019], [3.966, 9.328, 20.808], [7.849, 9.329, 22.28], [6.554, 7.577, 21.91], [1.302, 4.073, 21.91], [5.076, 0.579, 20.524], [2.548, 7.578, 20.322], [1.301, 7.574, 21.909], [7.689, 4.342, 13.903], [3.95, 4.04, 16.711], [1.304, 0.574, 21.911], [9.217, 9.327, 20.808], [8.796, 4.333, 16.4], [6.159, 7.555, 16.626], [10.328, 0.575, 20.523], [4.925, 2.215, 16.907], [7.799, 7.574, 20.322], [3.607, 0.758, 16.668], [2.6, 9.326, 22.281], [1.096, 9.361, 18.366], [7.85, 5.829, 22.282], [8.829, 0.424, 16.72], [3.506, 7.425, 16.604], [7.804, 4.006, 18.286], [6.031, 2.768, 15.192], [6.462, 2.478, 18.167], [2.284, 7.645, 18.225], [2.393, 4.053, 18.215], [3.965, 5.83, 20.808], [6.551, 0.577, 21.91], [5.408, 9.327, 22.335], [7.846, 2.326, 22.28], [4.88, 5.948, 16.968], [10.151, 9.304, 16.906], [10.659, 5.825, 22.333], [2.549, 4.077, 20.325], [3.321, 5.426, 14.02], [9.215, 2.324, 20.809], [9.216, 5.825, 20.808], [5.406, 2.33, 22.336], [8.946, 9.289, 18.641], [3.763, 2.346, 18.685], [1.144, 5.875, 18.494], [10.326, 4.073, 20.524], [8.935, 2.339, 18.685], [3.966, 2.329, 20.808], [7.798, 0.576, 20.324], [3.236, 0.593, 12.209], [6.551, 4.078, 21.911], [1.081, 0.568, 14.435], [7.796, 4.078, 20.325], [9.007, 5.766, 18.636], [2.549, 0.579, 20.323], [10.327, 7.576, 20.521], [7.501, 7.6, 18.163], [9.941, 9.8, 14.634], [5.777, 5.513, 15.157], [7.519, 0.533, 18.22], [9.377, 5.247, 11.834], [5.077, 7.579, 20.521], [10.658, 9.324, 22.335], [2.26, 0.629, 18.178], [3.702, 5.851, 18.678], [1.717, 4.342, 14.559], [6.441, 9.342, 18.408], [5.908, 7.424, 14.691], [7.293, 4.539, 11.673], [1.267, 2.408, 18.23], [10.2, 1.925, 17.289], [8.92, 7.552, 16.701], [7.835, 0.644, 14.808], [1.702, 2.466, 14.288], [10.271, 4.848, 14.378], [4.618, 2.005, 12.369], [0.951, 0.457, 16.449], [5.302, 4.042, 13.002], [4.87, 8.919, 14.437], [2.229, 7.89, 14.997], [9.919, 8.808, 12.505], [4.853, 9.336, 16.703], [6.275, 0.568, 16.451]]}, "notes_on_the_results": {"known_limit": "Where our DFT code holds a lanthanide's 4f shell in the core, it uses pslibrary's PAW files with an added f projector. That projector was set by agreement with VASP, so a repeat in VASP isn't wholly independent. "}, "run_times": ["melt and quench of 2 cells with the learned potential PET-MAD, 64 runs (160 atoms): 2,082 to 7,195 s each on 4 vCPUs (AMD EPYC, Intel Xeon).", "r²SCAN relaxation in our DFT code, 128 runs (160 atoms): 103 to 866 s each on 16 vCPUs (AMD EPYC, Intel Xeon).", "HSE06 single point in our DFT code, 4 runs (160 atoms): 633 to 886 s each on 16 vCPUs (AMD EPYC, Intel Xeon)."]}